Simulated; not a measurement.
{"formula": "Cd2I3Br", "space_group": "Pmm2", "property": "Bader charges", "method": {"name": "r²SCAN+rVV10, with Bader's analysis of the density", "program": "our DFT code", "known_error": "In our tests on over 100 crystals, our DFT code's and VASP's mean charges of an element differed by 0.01 e in the median, and by about 0.3 e at most, in perchlorates, where our DFT code's match a calculation with all the electrons."}, "notes": ["Sites are numbered by element in the order of the structure's list, and are given only where an element's atoms differ by 0.05 e or more.", "A Bader charge is not an oxidation state: in a salt it's usually smaller, and in an alloy it also counts how the atoms share the space.", "Our own script averages the atoms' charges, and gives any maximum of the density on a bond between two like atoms of a non-metal or metalloid to those atoms.", "The values leave out spin–orbit coupling.", "The remaining notes are on the crystal's structure and ground state.", "The gap of a halide in r²SCAN+rVV10 is typically 25 to 35% too narrow, by our tests.", "With spin–orbit coupling a gap in r²SCAN+rVV10 is usually too narrow, so it needn't be nearer the real one than the gap without."], "values": {"mean_charges_e": {"Cd": 0.87, "I": -0.4, "Br": -0.53}, "charges_of_unlike_sites_e": {"Cd1": 0.93, "Cd2": 0.82}, "mean_basin_volumes_Å3": {"Cd": 22.5, "I": 48.8, "Br": 39.5}}, "structure": {"cell": {"a": 4.312, "b": 4.38, "c": 12.226}, "sites": [["Cd", "1a", 0, 0, 0], ["Cd", "1d", 0.5, 0.5, 0.4797], ["I", "1b", 0, 0.5, 0.3345], ["I", "1b", 0, 0.5, 0.858], ["I", "1c", 0.5, 0, 0.6231], ["Br", "1c", 0.5, 0, 0.1242]], "relaxed_in": "r²SCAN+rVV10", "starting_structure": "a calculated one from the Open Quantum Materials Database"}, "ground_state": {"method": "r²SCAN+rVV10", "program": "our DFT code", "energy_above_hull_meV_per_atom": 48, "magnetic_order": "none"}, "run_times": {"this_property": ["Our DFT code, r²SCAN+rVV10 single point with Bader charges (6 atoms, 196 k-points): 22 s on 4 vCPUs (Intel Xeon)."]}}